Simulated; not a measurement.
{"formula": "Sc3Au4", "space_group": "I4/mmm", "property": "orbital make-up of the electronic states", "method": {"name": "r²SCAN, with Löwdin's projections of the states", "program": "our DFT code", "known_error": "In our tests on 61 crystals, our DFT code and VASP agreed within 0.05 eV on a centre and 1 point on a share nine times in ten, but another choice of orbitals often changes a share by 10 to 60% of itself, and typically moves a centre by 0.1 eV, or by 0.3 for an early metal's d and 0.7 for a metal's p."}, "notes": ["Our DFT code projects the states on free atoms' orbitals, made orthogonal by Löwdin's method, and our own script averages over energy, so counts and shares are approximate.", "A shell's centre is the mean energy of the middle 80% of its filled states, over all its element's atoms, and its marks are the means around their 10% and 90% points. Its count includes its share of the bonds, so a formally empty shell has one too.", "Energies are from the Fermi level, and states are counted down to −12 eV, or −17 for Sc 3d. A shell may have gaps between its marks, so its centre is a mean and needn't be a level. Weight in a distant band can pull a mark far out, and the centre too.", "Densities of states are of both spins, and are converged to about 5%, except beside narrow peaks and in dips. Those at the Fermi level are averaged over about 0.1 eV, so beside a steep edge they take in its tail.", "The rest of the states lies in shells that aren't named, such as most elements' outer s, or in no orbital, as between the atoms. Most metals' empty p shells aren't projected on, so their neighbours' counts and shares take in part of that weight.", "The d shell of Sc is wide enough to take in part of the neighbours' states, so its weight in the filled states and at the Fermi level can be too high.", "These states are calculated without spin–orbit coupling, which would split Au 5d.", "The remaining notes are on the crystal's structure and ground state.", "r²SCAN can give a metal moments that are too large, or that the real one lacks, and can choose the wrong order."], "caution": "The crystal's structure or ground state is in some doubt; see the notes after the results.", "structure": {"cell": {"a": 3.57, "c": 21.14}, "sites": [["Sc", "2a", 0, 0, 0], ["Sc", "4e", 0, 0, 0.2978], ["Au", "4e", 0, 0, 0.1437], ["Au", "4e", 0, 0, 0.4332]], "relaxed_in": "r²SCAN", "starting_structure": "a calculated one from the Alexandria database"}, "values": {"filled_shells": {"Sc 3d": {"electrons_per_atom": 1.9, "centre_eV": -2.08, "lower_mark_eV": -5.7, "upper_mark_eV": -0.3}, "Au 5d": {"electrons_per_atom": 9.6, "centre_eV": -4.92, "lower_mark_eV": -6.1, "upper_mark_eV": -3.6}}, "states_at_the_fermi_level_per_eV_per_atom": 0.43, "mean_states_per_eV_per_atom_in_ranges_from_the_fermi_level": {"−1.5 to 0 eV": 0.47, "−0.3 to 0 eV": 0.5, "0 to 0.3 eV": 0.4, "0 to 1.5 eV": 0.52}, "shares_at_the_fermi_level_percent": {"Sc 3d": 60, "Au 5d": 5, "the rest": 35}, "states_at_the_fermi_level_per_eV_per_atom_of_its_element": {"Sc 3d": 0.59, "Au 5d": 0.038}}, "ground_state": {"method": "r²SCAN", "program": "our DFT code", "energy_above_hull_meV_per_atom": 82, "magnetic_order": "antiferromagnetic", "kind_of_order_is_decided_in_this_method": false}, "notes_on_the_results": {"notes": ["Within 1.5 eV of the Fermi level the density of states, per eV and atom and averaged over about 0.1 eV, is highest (1.11) at the upper end of that range. Within 1.5 eV of the Fermi level it is lowest (0.18) at −1.40 eV.", "The remaining notes are on the crystal's structure and ground state.", "The magnetic order is undecided, since the lowest states are too close to rank with confidence."]}, "run_times": {"this_property": ["Our DFT code, r²SCAN single point with density of states (14 atoms, 300 k-points, 1,296-point k-mesh for the density of states, spin-polarised): 2.3 min on 16 vCPUs (Intel Xeon)."]}}